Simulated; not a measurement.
{"formula": "NdYBr3", "space_group": "C2/m", "property": "refractive index and optical absorption", "method": {"name": "r²SCAN+rVV10 by independent particles, moved to HSE06's gap, without excitons, local fields, phonons or spin–orbit coupling", "program": "our DFT code", "known_error": "We have no test with 4f electrons held in the core, and in our tests on 54 other crystals with direct gaps over 1.2 eV, it missed the refractive index measured below the gap by 3% on average."}, "notes": ["The 4f electrons of Nd are held in the core, so every transition from or to them is missing, and the real crystal can absorb light below these onsets.", "The onsets share the error of HSE06's gap. In our tests on six semiconductors with 4f electrons in the core, HSE06's gap was narrower than the measured one, mostly an edge of absorption, by 0.35 eV on average and by up to 0.6.", "Coordinates of k are in the reciprocal axes of the conventional cell.", "The remaining notes are on the crystal's structure and ground state.", "Nd is calculated as trivalent, with its 4f electrons held in the core, so their moment and levels are left out. Its PAW file is pslibrary's, regenerated with an added f projector that was set by agreement with VASP.", "Nd is really divalent in salts such as its diiodide, but is held trivalent here. This crystal's salt-forming anions can't take three electrons from each Nd, so it may really hold Nd²⁺, with another gap, volume and energy, or lie above a mixture that does."], "caution": "The crystal's structure or ground state is in some doubt; see the notes after the results.", "values": {"refractive_index_at_long_wavelengths": 2.79, "electronic_permittivity": 7.76, "refractive_index_at_589_nm": 2.32, "refractive_index_at_589_nm_by_polarisation": {"at 45° from a": 2.08, "at 16° from c": 2.33, "along b": 2.64}, "birefringence_at_long_wavelengths": 0.334, "birefringence_at_589_nm": 0.553, "abbe_number": null, "onset_of_direct_absorption_at_1_per_μm_eV": 1.22, "onset_above_band_gap_eV": 0.18, "onset_of_direct_absorption_at_10_per_μm_eV": 1.35, "direct_absorption_at_589_nm_per_μm": 17, "efficiency_of_an_ideal_solar_cell_0.5_μm_thick_by_direct_absorption_percent": 27.2}, "structure": {"cell": {"a": 16.342, "b": 3.959, "c": 10.897, "beta": 118.89}, "sites": [["Nd", "4i", 0.137, 0, 0.2894], ["Y", "4i", 0.4169, 0, 0.0483], ["Br", "4i", 0.0521, 0, 0.7396], ["Br", "4i", 0.2267, 0, 0.114], ["Br", "4i", 0.3457, 0, 0.4859]], "relaxed_in": "r²SCAN+rVV10", "starting_structure": "a calculated one from the Alexandria database"}, "ground_state": {"method": "r²SCAN+rVV10", "program": "our DFT code", "energy_above_hull_meV_per_atom": 0, "magnetic_order_without_4f_moments": "none"}, "notes_on_the_results": {"notes": ["Every transition is moved up by 0.39 eV, which makes the least direct gap 1.16 eV, as in HSE06. The band gap in HSE06 is 1.05 eV, and without phonons nothing is absorbed between the two.", "The transition across r²SCAN+rVV10's least direct gap, at a point near k = (0.07, 0.35, −0.05), is weak: its Kane energy 2|p|²/m is 0.01 eV, as a mean over polarisations. No transition at that point up to 3.0 eV higher has a mean Kane energy of 1 eV.", "Some polarisation reaches 1 per μm at 1.19 eV, and at 1.29 eV all of them do, a spread of 0.10 eV. The first polarisation lies at 29° from c and the last at 59° from a, 88° apart.", "Up to 8 eV, the mean ε₂, smoothed by 0.1 eV, has peaks of 8.8 at 1.8 eV, 6.7 at 2.3 eV and 3.3 at 4.9 eV.", "Light of 589 nm lies above the direct gap, so the index there is the real part of a complex one, which we haven't tested and which can change fast with the wavelength. The mean index doesn't rise from 656 nm to 486, where it is 2.33 and 1.69, so it has no Abbe number.", "Sunlight (AM1.5G) offers 45.8 mA/cm² above the band gap of 1.05 eV, of which a film 500 nm thick on a mirror, with no reflection at its front, absorbs 39.4 by direct transitions. With only the radiative loss of a perfect absorber with that gap, a film's efficiency would be 27.2%.", "The remaining notes are on the crystal's structure and ground state.", "The crystal's strongest bonds, judged by their lengths, formed layers before its relaxation, and now form a three-dimensional network."]}, "run_times": {"this_property": ["Our DFT code, HSE06 single point with band energies (10 atoms, 54 k-points, bands at 9 k-points): 3.3 min on 16 vCPUs (Intel Xeon 6975P-C).", "Our DFT code, r²SCAN+rVV10 single point with independent-particle optics (10 atoms, 108 k-points, 118 bands, k·p interpolation between the k-points): 95 s on 4 vCPUs (Intel Xeon).", "Our DFT code, r²SCAN+rVV10 single point with independent-particle optics (10 atoms, 108 k-points, 1 k-point for the optics, 37 empty bands): 51 s on 4 vCPUs (Intel Xeon).", "Together these used 63 vCPU-minutes."]}}